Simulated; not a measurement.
{"formula": "ZnSnO3", "space_group": "R3c", "property": "point defect", "of": {"defect": "Al on Zn's site"}, "method": {"name": "r²SCAN supercell at one k-point, searched from several starting structures in PBEsol, relaxed in VASP, given its energies by single points in our DFT code, corrected for its size, and set against HSE06's band edges", "program": "VASP 6.6.1 for the supercells' structures, with our DFT code for their energies, our DFT code for the band edges and the permittivity, and pydefect 0.10.1 for the correction", "known_error": "Twenty donors' levels were 0.15 eV from measured ones on average, but the seven deeper than 0.1 eV were 0.4 off and the worst 1.4; formation energies were 0.5 eV off for Schottky and Frenkel pairs, nearly all in halides, and a like calculation of neutral oxygen vacancies was 0.8 eV off. All those tests but the oxygen vacancies' had VASP's energies for the supercells, and not our DFT code's. The cells weren't relaxed again in our DFT code, which would usually change the energies only slightly."}, "notes": ["Charges from +1 to −1 were calculated, in a supercell of 80 atoms whose images lie 10.5 Å apart. There, at one mean-value k-point, away from Γ, VASP relaxed eight defect structures with PBEsol, and then, with r²SCAN, the best at each charge that the defect held. A relaxation stops, often at its first step in the second functional, once it is predicted to gain under 4 meV more in the first or 8 meV in the second, and that gain is counted. One that runs out of steps may have up to 50 meV left. The size correction (after Kumagai and Oba) uses a static permittivity of 13 to 22 by axis.", "The remaining notes are on the crystal's structure and ground state.", "The gap of an oxide of Zn, Cd, In or tetravalent Sn in r²SCAN is often half the real one."], "caution": "Some of these results are doubtful; see the notes after them.", "structure": {"cell": {"a": 5.27, "c": 14.02}, "sites": [["Zn", "6a", 0, 0, 0], ["Sn", "6a", 0, 0, 0.2179], ["O", "18b", 0.0358, 0.3569, 0.2876]], "relaxed_in": "r²SCAN", "starting_structure": "a calculated one from the Materials Project"}, "values": {"host_band_gap_eV": 3.14, "stable_charges": [1, 0], "further_charges_may_be_stable": true, "transition_levels": [{"charges": "+1/0", "above_valence_band_eV": 3.13, "below_conduction_band_eV": 0.01, "kind": "shallow donor"}], "formation_energy_with_fermi_level_at_valence_band_top_eV": {"+1": -2.58, "0": 0.55}, "formation_energy_with_fermi_level_in_mid_gap_eV": -1.01, "growth_for_these_energies": {"favours_the_defect": "most", "chemical_potentials_from_elements_at_0_K_eV": {"Al": -4.3, "Zn": -0.47}, "in_equilibrium_with": ["the phases into which the crystal would decompose, in its place", "elemental Sn", "solid SnO₂ from the Materials Project", "solid ZnAl₂O₄ from the Materials Project"]}}, "ground_state": {"method": "r²SCAN", "program": "our DFT code", "energy_above_hull_meV_per_atom": 32, "magnetic_order": "none"}, "notes_on_the_results": {"notes": ["Aligned by the mean electrostatic potential, HSE06's valence-band top lies 0.94 eV below r²SCAN's, and its conduction-band bottom 0.19 eV above r²SCAN's, whose gap is 2.01 eV with the supercell's settings. These values leave out spin–orbit coupling, which hardly changes the ground state's gap. Unless it is said below, a deep level stays put while those edges move, so its depth changes by that edge's shift.", "The formation energies and levels are from single points in our DFT code with r²SCAN, at the same k-point, on the structures that VASP relaxed: the perfect cell's and the defect's at a charge of +1. The elements' energies are our DFT code's too, as the chemical potentials are. The structures, the spins, the orbitals that decide which states count and the band masses are VASP's. So are r²SCAN's own gap and band edges above.", "The level (+1/0) is shallow: no deeper state of its electron was found by a search that began in PBEsol, and a hydrogen-like model with a calculated band mass of 0.23 free-electron masses binds it by roughly 0.013 eV.", "At a charge of +1, it has 6 O at 1.88 to 2.04 Å, where Zn had 6 O at 1.99 to 2.33 Å, and lies 0.3 Å off the site.", "These energies put the crystal 32 meV per atom above its competing phases of other formulas, so it is taken as level with them, which narrows the chemical potentials' range or fixes them.", "At a charge of −1 the extra electrons spread widely from each of the search's usual starting structures that settled in PBEsol, whose conduction band lies too low. So four distorted starting structures were relaxed again at a k-point where that band lies 0.81 eV higher. None gave a settled structure with those electrons localised in the gap. A DX centre isn't ruled out.", "O₂ is taken as no richer than at 1000 K and 1 bar, and all else is at 0 K. With the Fermi level less than 2.58 eV above the valence-band top its energy is below zero, so it would form until it had pushed the Fermi level back.", "Only the nearest neighbours are listed, so longer bonds may be left out. HSE06 often makes so wide a gap too narrow, by a few tenths of an eV or, in the widest, by over 2 eV, so levels may lie further from one edge or both than is given, and one just inside the true gap may be missed. The edges' error also passes into the formation energies of charged states, and of those with a shallow or localised carrier.", "The remaining notes are on the crystal's structure and ground state.", "Only estimates put some other structures of this formula higher, so one may still be lower. They rest partly on a stored DFT result in VASP's r²SCAN+rVV10, shifted by a fit to the scale of our DFT code's r²SCAN, and partly on a structure that a learned potential relaxed, and DFT didn't."]}, "run_times": {"this_property": ["Our DFT code, r²SCAN single point, 3 runs: from 4 s (10 atoms, 108 k-points) to 2.4 min (80 atoms, 1 k-point) on 4 vCPUs, summing to 2.9 min.", "Our DFT code, HSE06 single point (10 atoms, 108 k-points): 14 s on 16 vCPUs (Intel Xeon).", "Our DFT code, r²SCAN single point with band energies (10 atoms, 196 k-points, bands at 4 k-points): 5 s on 4 vCPUs (AMD EPYC).", "Our DFT code, r²SCAN DFPT Γ-point phonons, permittivity and Born charges with their ground state (10 atoms, 5×5×5 k-mesh, further k-points of its own for the field's response): 28 s on 16 vCPUs (AMD EPYC).", "pydefect, finite-size charge corrections, 10 runs: 2 s each on 4 vCPUs, summing to 20 s.", "Its runs, timed or not, include those on the perfect crystal, and any on an element, but not those behind its hull of competing phases."]}}